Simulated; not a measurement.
{"formula": "Y5In3", "space_group": "I4/mcm", "property": "a calculation that gave no result", "of": {"calculation": "the spins' linear response", "settings": {"transition": "Curie", "functional": "r2SCAN"}}, "method": {"name": "the spins' linear response, for the crystal as relaxed in r²SCAN", "program": "dft"}, "caution": "The crystal's structure or ground state is in some doubt; see the notes after the results.", "structure": {"cell": {"a": 12.181, "c": 6.164}, "sites": [["Y", "4b", 0, 0.5, 0.25], ["Y", "16k", 0.0828, 0.217, 0], ["In", "4a", 0, 0, 0.25], ["In", "8h", 0.1598, 0.6598, 0]], "relaxed_in": "r²SCAN", "starting_structure": "a calculated one from the Open Quantum Materials Database"}, "ground_state": {"method": "r²SCAN", "program": "dft", "energy_above_hull_meV_per_atom": 0, "magnetic_order": "ferromagnetic", "kind_of_order_is_decided_in_this_method": false}, "notes_on_the_results": {"notes": ["The calculation in r²SCAN gave no ordering temperature. The response couldn't be completed, as happens where a moment dies on the finer mesh or the state is unstable, so there are no values.", "The remaining notes are on the crystal's structure and ground state.", "The magnetic order is undecided, since a rougher run with opposed spins, which are slight within the atomic spheres, ended near or below parallel spins and wasn't followed up. DFT often gives a metal weak moments that the real one lacks, so this one's may not be real."]}, "run_times": {"this_calculation": ["r²SCAN single point (16 atoms, 45 k-points, spin-polarised, light settings): 49 s on 4 vCPUs (Intel Xeon).", "r²SCAN single point with exchange couplings, stopped by an error (16 atoms, 192 k-points, spin-polarised): 69 s on 16 vCPUs (AMD EPYC).", "Together these used 22 vCPU-minutes."]}}